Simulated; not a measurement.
{"formula": "Sr2NiF8", "space_group": "C2/m", "property": "refractive index and optical absorption", "method": {"name": "r²SCAN+U by independent particles, moved to HSE06's gap, without excitons, local fields, phonons or spin–orbit coupling", "program": "dft"}, "notes": ["The onsets share the error of HSE06's gap. In our tests on eight compounds of Cr, Fe, Co or Ni without moments, HSE06's gap was always wider than the measured one, by 0.5 to 2.3 eV, about as much as it lay above plain r²SCAN's.", "Coordinates of k are in the reciprocal axes of the conventional cell.", "The remaining notes are on the crystal's structure and ground state.", "In a compound of low-spin Fe, Co or Ni without moments, the gap in r²SCAN+U can be too wide as well as too narrow."], "caution": "Some of these results are doubtful; see the notes after them.", "values": {"refractive_index_at_long_wavelengths": 1.61, "electronic_permittivity": 2.6, "refractive_index_at_589_nm": 1.65, "refractive_index_at_589_nm_by_polarisation": {"along b": 1.61, "at 37° from c": 1.64, "at 18° from a": 1.71}, "birefringence_at_long_wavelengths": 0.082, "birefringence_at_589_nm": 0.102, "abbe_number": 20, "onset_of_direct_absorption_at_1_per_μm_eV": 3.41, "onset_above_band_gap_eV": 0.27, "onset_of_direct_absorption_at_10_per_μm_eV": 4.59, "direct_absorption_at_589_nm_per_μm": 0, "efficiency_of_an_ideal_solar_cell_0.5_μm_thick_by_direct_absorption_percent": 1.6}, "structure": {"cell": {"a": 9.806, "b": 7.458, "c": 4.65, "beta": 109.89}, "sites": [["Sr", "4i", 0.3352, 0, 0.6445], ["Ni", "2a", 0, 0, 0], ["F", "4i", 0.11, 0, 0.7706], ["F", "4i", 0.4072, 0, 0.1943], ["F", "8j", 0.1161, 0.1668, 0.2375]], "relaxed_in": "r²SCAN+U (U = 2.4 eV on Ni)", "starting_structure": "a calculated one from the Alexandria database"}, "ground_state": {"method": "r²SCAN+U", "program": "dft", "energy_above_hull_meV_per_atom": 52, "magnetic_order": "none"}, "notes_on_the_results": {"notes": ["The shift to HSE06's gap, of 1.53 eV, is probably set by d or f levels. It would then be false for the other transitions, and this spectrum far from the real one.", "Every transition is moved up by 1.53 eV, which makes the least direct gap 3.14 eV, as in HSE06. That is also its band gap.", "The transition across r²SCAN+U's least direct gap, at a point near k = (0, 0.41, 0), is forbidden or nearly so: its Kane energy 2|p|²/m is under 0.01 eV. No transition at that point up to 3.0 eV higher has a mean Kane energy of 1 eV.", "Some polarisation reaches 1 per μm at 3.33 eV, and at 3.82 eV all of them do, a spread of 0.49 eV. The first polarisation lies at 8° from a and the last at 33° from c, 68° apart. In between, the strongest absorption falls back to 1.4 per μm, at 3.57 eV.", "Up to 10 eV, the mean ε₂, smoothed by 0.1 eV, has peaks of 0.55 at 3.9 eV, 1.2 at 4.7 eV, 3.1 at 5.4 eV and 7.6 at 6.9 eV.", "Sunlight (AM1.5G) offers 1.2 mA/cm² above the band gap of 3.14 eV, of which a film 500 nm thick on a mirror, with no reflection at its front, absorbs 0.6. With only the radiative loss of a perfect absorber with that gap, a film's efficiency would be 1.6%.", "If this gap lies between the filled and the empty d levels of Ni, HSE06 may overstate it, since in pyrite it sets such levels over 1 eV farther apart than GW does (Zhang and Jiang, 2021, Front. Chem. 9, 747972). The onsets would then be too high, and the index too low."], "on_the_method": {"known_error": "In our test on pyrite, in which so large a shift was set by d levels, this method put the edge of absorption over 1 eV too high."}}, "run_times": {"this_property": ["HSE06 single point with band energies (11 atoms, 75 k-points, bands at 5 k-points): 9 s on 16 vCPUs (AMD EPYC).", "r²SCAN+U single point with independent-particle optics (11 atoms, 256 k-points, 64-point k-mesh for the optics, 97 bands, k·p interpolation between the k-points): 64 s on 4 vCPUs (Intel Xeon).", "r²SCAN+U single point with independent-particle optics (11 atoms, 256 k-points, 1 k-point for the optics, 32 empty bands): 45 s on 4 vCPUs (Intel Xeon).", "Together these used 9.7 vCPU-minutes."]}}